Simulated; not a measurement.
{"formula": "CdO", "space_group": "P6_3/mmc", "property": "elastic stiffness", "method": {"name": "r²SCAN, from the stresses under strains of about 1% with the atoms relaxed, at 0 K", "program": "dft", "known_error": "In our tests of r²SCAN on semiconductors and insulators without moments, the bulk modulus was typically 6% from the measured one (167 crystals), and the shear modulus 4%, mostly too high (57)."}, "notes": ["The constants are the independent ones, in Voigt's notation, with x along a and y in the plane of a and b.", "The first three moduli are a polycrystal's, as Hill's means of Reuss's and Voigt's bounds, and they give the sound speeds and the Debye temperature. The hydrostatic bulk modulus is a single crystal's, in the limit of zero pressure. The minimum conductivity is Cahill's estimate of what vibrations alone would carry in the same solid fully disordered, at high temperature, and isn't the crystal's.", "An elastically stable crystal can still have unstable vibrations.", "The remaining notes are on the crystal's structure and ground state.", "The gap of an oxide of Zn, Cd, In or tetravalent Sn in r²SCAN is often half the real one."], "caution": "Some of these results are doubtful; see the notes after them.", "values": {"bulk_modulus_GPa": 120, "shear_modulus_GPa": 25.1, "young_modulus_GPa": 70.5, "poisson_ratio": 0.4, "elastically_stable": true, "elastic_constants_GPa": {"C11": 145, "C12": 122, "C13": 91.1, "C33": 183, "C44": 39.8}, "density_g_per_cm3": 6.96, "hydrostatic_bulk_modulus_GPa": 120, "bulk_modulus_bounds_GPa": [120, 120], "shear_modulus_bounds_GPa": [20.7, 29.6], "universal_anisotropy_index": 2.2, "bulk_over_shear_modulus": 4.78, "young_moduli_along_x_y_z_GPa": [41.6, 41.6, 121], "linear_compressibilities_along_x_y_z_per_TPa": [2.85, 2.85, 2.62], "longitudinal_sound_speed_km_per_s": 4.7, "transverse_sound_speed_km_per_s": 1.9, "mean_sound_speed_km_per_s": 2.15, "debye_temperature_K": 258, "minimum_lattice_thermal_conductivity_W_per_m_K": 0.77}, "measured": ["Measured on CdO (Fm-3m): Debye temperature 450 K.", "Measured on CdO (NaCl type, Fm-3m): Debye temperature 255 K (298 K, diffraction, X-ray Debye-Waller factors).", "Measured on CdO (Fm-3m): bulk modulus 140 GPa.", "Measured on CdO (halite, Fm-3m): bulk modulus 148 GPa (static compression).", "Measured on CdO (Fm-3m): bulk modulus 150 GPa (powder, high-pressure X-ray diffraction).", "Measured on CdO (Fm-3m): density 8.11 g/cm³ (specific gravity).", "Measured on CdO (halite, Fm-3m): density 8.27 g/cm³ (calculated from molar volume).", "Measured on CdO (monteponite, Fm-3m): density 8.2386 g/cm³ (X-ray)."], "structure": {"cell": {"a": 3.866, "c": 4.733}, "sites": [["Cd", "2c", "1/3", "2/3", 0.25], ["O", "2d", "1/3", "2/3", 0.75]], "relaxed_in": "r²SCAN", "starting_structure": "a calculated one from the Open Quantum Materials Database"}, "ground_state": {"method": "r²SCAN", "program": "dft", "energy_above_hull_meV_per_atom": 48, "magnetic_order": "none"}, "notes_on_the_results": {"notes": ["The crystal is so anisotropic that its polycrystal's shear modulus, and what follows from that, is only a rough guide.", "The remaining notes are on the crystal's structure and ground state.", "The crystal lies 48 meV per atom above another structure of this formula, a measured one (COD 9006671) in space group Fm-3m."]}, "run_times": {"this_property": ["r²SCAN relaxation in a fixed cell for the elastic constants, 4 runs (4 atoms, 5,776 k-points): from 7 s (1 step) to 65 s (3 steps) on 16 vCPUs (AMD EPYC), summing to 2.2 min."]}}